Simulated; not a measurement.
{"formula": "YbSc3(BO3)4", "space_group": "P-1", "property": "Bader charges", "method": {"name": "r²SCAN, with Bader's analysis of the density", "program": "our DFT code", "known_error": "In our tests on over 100 crystals, our DFT code's and VASP's mean charges of an element differed by 0.01 e in the median, and by about 0.3 e at most, in perchlorates, where our DFT code's match a calculation with all the electrons."}, "notes": ["A Bader charge is not an oxidation state: in a salt it's usually smaller, and in an alloy it also counts how the atoms share the space.", "Our own script averages the atoms' charges, and gives any maximum of the density on a bond between two like atoms of a non-metal or metalloid to those atoms.", "The values leave out spin–orbit coupling.", "The remaining notes are on the crystal's structure and ground state.", "r²SCAN binds trivalent Yb too weakly, by about 0.6 eV for each Yb atom beyond its usual error, and divalent YbCl₂ by 0.4, in our tests against measurement. It also puts Yb's filled 4f levels too high, which narrows the gap of a compound of divalent Yb or closes it.", "Beside the open 4f shell of trivalent Ce, Eu or Yb, the gap in r²SCAN usually opens at the 4f levels, and was 4 to 8 times too narrow in our tests on five oxides.", "With spin–orbit coupling a gap in r²SCAN is usually too narrow, so it needn't be nearer the real one than the gap without.", "r²SCAN can choose the wrong magnetic order, or give one to a crystal that really has none."], "caution": "The crystal's structure or ground state is in some doubt; see the notes after the results.", "values": {"mean_charges_e": {"Yb": 2.25, "Sc": 2.19, "B": 2.42, "O": -1.54}, "mean_basin_volumes_Å3": {"Yb": 12.0, "Sc": 8.5, "B": 1.5, "O": 13.6}}, "structure": {"cell": {"a": 4.801, "b": 5.872, "c": 7.607, "alpha": 104.98, "beta": 90.14, "gamma": 90.26}, "sites": [["Yb", "1a", 0, 0, 0], ["Sc", "1b", 0, 0, 0.5], ["Sc", "1e", 0.5, 0.5, 0], ["Sc", "1h", 0.5, 0.5, 0.5], ["B", "2i", 0.0025, 0.4955, 0.7471], ["B", "2i", 0.4977, 0.9973, 0.2573], ["O", "2i", 0.1434, 0.3542, 0.6018], ["O", "2i", 0.1518, 0.6314, 0.8917], ["O", "2i", 0.2116, 0.9965, 0.2603], ["O", "2i", 0.285, 0.4953, 0.2503], ["O", "2i", 0.3531, 0.8537, 0.6047], ["O", "2i", 0.3676, 0.1485, 0.8879]], "relaxed_in": "r²SCAN", "starting_structure": "a guess, made by putting other elements into another crystal's structure, and relaxing or resizing it with learned potentials"}, "ground_state": {"method": "r²SCAN", "program": "our DFT code", "energy_above_hull_meV_per_atom": 12, "magnetic_order": "ferromagnetic", "kind_of_order_is_decided_in_this_method": false}, "notes_on_the_results": {"notes": ["The remaining notes are on the crystal's structure and ground state.", "Learned potentials relaxed some other structures of this formula and put them higher, and DFT didn't calculate them, so one may still be lower.", "The magnetic order is undecided, since the lowest states are too close to rank with confidence.", "The gap depends on the order: in r²SCAN and on the same k-points, another state, with opposed spins and no net moment, has a gap that is 0.07 eV wider."]}, "run_times": {"this_property": ["Our DFT code, r²SCAN single point with Bader charges (20 atoms, 224 k-points, spin-polarised): 3.9 min on 16 vCPUs (AMD EPYC)."]}}